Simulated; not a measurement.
{"formula": "Ca4PI5", "space_group": "C2/m", "property": "band gap under pressure", "method": {"name": "r²SCAN+rVV10, from cells of slightly less and more volume with the shape and atoms relaxed, at 0 K", "program": "dft", "known_error": "In our tests of r²SCAN on nine mostly stiff crystals without moments, the gap's dE/d ln V was on average 1.0 eV from the measured one and its dE/dP 7 meV per GPa, though a soft crystal's error per GPa can be many times that."}, "notes": ["The slopes leave out spin–orbit coupling, which can change them.", "The remaining notes are on the crystal's structure and ground state.", "The gap of a halide in r²SCAN+rVV10 is typically 25 to 35% too narrow, by our tests."], "values": {"gap_slope_with_pressure_meV_per_GPa": -77.7, "gap_slope_with_log_volume_eV": 1.84, "least_direct_gap_slope_with_log_volume_eV": 1.72, "hydrostatic_bulk_modulus_GPa": 23.7}, "structure": {"cell": {"a": 19.142, "b": 4.345, "c": 8.679, "beta": 103.62}, "sites": [["Ca", "4i", 0.1528, 0, 0.0838], ["Ca", "4i", 0.4982, 0, 0.7778], ["P", "2a", 0, 0, 0], ["I", "2c", 0, 0, 0.5], ["I", "4i", 0.3301, 0, 0.1692], ["I", "4i", 0.331, 0, 0.6575]], "relaxed_in": "r²SCAN+rVV10", "starting_structure": "a calculated one from the Alexandria database"}, "ground_state": {"method": "r²SCAN+rVV10", "program": "dft", "energy_above_hull_meV_per_atom": 9, "band_gap_eV": 2.39, "band_gap_with_spin_orbit_eV": 2.37, "magnetic_order": "none"}, "notes_on_the_results": {"notes": ["With 2% less and more volume (steps of 0.02 in ln V), and the shape and atoms relaxed, the pressure changes by +0.50 and −0.45 GPa, which is a bulk modulus of 23.7 GPa. Each 1% of volume changes a by 0.33%, b by 0.27% and c by 0.37%, and the angles too.", "The r²SCAN+rVV10 gap changes by −37 meV when squeezed and by +36 meV when stretched, so dE/d ln V is 1.84 eV and dE/dP is −77.7 meV per GPa.", "The least direct gap changes by −35 meV when squeezed and by +34 meV when stretched, so its dE/d ln V is 1.72 eV and its dE/dP is −72.7 meV per GPa."]}, "run_times": {"this_property": ["r²SCAN+rVV10 relaxation in a fixed cell, 7 runs (10 atoms, 135 k-points): from 8 s (1 step) to 29 s (5 steps) on 16 vCPUs, summing to 2.1 min.", "r²SCAN+rVV10 single point with band energies, 3 runs (10 atoms, 36 k-points, bands at 34 k-points): 9 to 18 s each on 16 vCPUs (Intel Xeon), summing to 37 s.", "Together these used 43 vCPU-minutes."]}}